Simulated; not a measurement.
{"formula": "Ba3LaIrO6", "space_group": "R-3c", "property": "surface energy and band edges", "of": {"face": "(1 1 -2 0)", "termination": "2 Ba, with 2 O at 0.21 Å beneath it as cut"}, "method": {"name": "r²SCAN on a slab, with HSE06 for the band edges that are marked so", "program": "dft", "known_error": "In our tests on ten faces, ionisation energies were on average 0.4 eV off in HSE06 and 0.8 in r²SCAN, and up to 1.1 and 1.7 too low (MgO), and seven faces' affinities 0.3 and 0.4 eV off on average, and up to 0.9 and 1.2; the surface energy is untested."}, "notes": ["The cut breaks 22.4 Ba–O (2.73 to 2.88 Å) bonds per nm², for the two new faces together.", "The slab is bare and stoichiometric. A learned potential (PET-OMat) chose its cut and starting positions, from which r²SCAN relaxed it, with its middle held. A reconstruction may have been missed.", "The remaining notes are on the crystal's structure and ground state.", "In our tests on compounds of Rh, Ir, Pd, Pt or Au with oxygen or a halogen, the gap in r²SCAN was typically 30 to 50% narrower than HSE06's, which may itself be too wide.", "With spin–orbit coupling a gap in r²SCAN is usually too narrow, so it needn't be nearer the real one than the gap without."], "values": {"surface_energy_J_per_m2": 0.77, "ionisation_energy_eV": 2.08, "electron_affinity_eV": 0.2, "ionisation_energy_hse06_eV": 2.77, "electron_affinity_hse06_eV": -0.15, "tensile_surface_stress_averaged_over_directions_N_per_m": 0.9, "outer_atoms_move_out_from_slab_middle_A": {"Ba": -0.19}}, "structure": {"cell": {"a": 10.361, "c": 11.956}, "sites": [["Ba", "18e", 0.3687, 0, 0.25], ["La", "6a", 0, 0, 0.25], ["Ir", "6b", 0, 0, 0], ["O", "36f", 0.0203, 0.174, 0.3932]], "relaxed_in": "r²SCAN", "starting_structure": "a guess, made by putting other elements into another crystal's structure, and relaxing or resizing it with learned potentials", "slab": {"atoms": 66, "thickness_A": 15.5, "surface_cell": {"a": 7.19, "b": 9.97, "gamma": 93.2}}}, "ground_state": {"method": "r²SCAN", "program": "dft", "energy_above_hull_meV_per_atom": 0, "magnetic_order": "none"}, "notes_on_the_results": {"notes": ["The values leave out spin–orbit coupling, which takes the crystal's gap from 1.88 to 1.75 eV, and can move both band edges."]}, "run_times": {"this_property": ["The learned potential PET-OMat, first guess at the structure, which DFT may not use (22 atoms): 9 s on 4 vCPUs (AMD EPYC).", "The learned potential PET-OMat, screening and relaxations of candidate slabs, 4 runs: from 72 s (at most 128 atoms, 1 face) to 8.8 min (at most 128 atoms, 12 faces) on 16 vCPUs (AMD EPYC), summing to 19 min.", "r²SCAN relaxation in a fixed cell, 6 runs (cell with vacuum): from 2.6 min (44 atoms, 6 k-points, 5 steps) to 75 min (132 atoms, 8 k-points, 6 steps) on 16 vCPUs (AMD EPYC), summing to 2.6 h.", "r²SCAN single point, 14 runs: from 35 s (44 atoms, 40 k-points) to 40 min (66 atoms, 64 k-points, cell with vacuum) on 16 vCPUs, summing to 80 min.", "r²SCAN single point, 5 runs: from 16 s (22 atoms, 36 k-points) to 89 s (44 atoms, 4 k-points, cell with vacuum) on 4 vCPUs, summing to 3.9 min.", "r²SCAN single point (110 atoms, 48 k-points, cell with vacuum): 23 min on 32 vCPUs (AMD EPYC).", "r²SCAN single point with band energies, 3 runs (bands at 17 k-points, cell with vacuum): from 3.0 min (66 atoms, 9 k-points) to 20 min (132 atoms, 8 k-points) on 16 vCPUs (AMD EPYC), summing to 41 min.", "r²SCAN single point with band energies, 2 runs (22 atoms, bands at 1 k-point): 14 s (3×3×3 k-mesh) and 17 s (32 k-points) on 4 vCPUs (Intel Xeon).", "HSE06 single point with band energies (22 atoms, 32 k-points, bands at 2 k-points): 2.4 min on 16 vCPUs (AMD EPYC).", "HSE06 single point (44 atoms, 4 k-points, cell with vacuum): 17 min on 16 vCPUs (Intel Xeon).", "HSE06 single point (66 atoms, 6 k-points, cell with vacuum): 66 min on 32 vCPUs (AMD EPYC).", "HSE06 single point, unfinished (88 atoms, 6 k-points, cell with vacuum): 5.0 h on 32 vCPUs (Intel Xeon).", "Together these used 291 vCPU-hours.", "These runs were for 5 cuts of its faces together."]}}